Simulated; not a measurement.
{"formula": "Bi4S3", "space_group": "R-3m", "property": "plasma frequency and Fermi velocity", "method": {"name": "r²SCAN+rVV10", "program": "The DFT code and BoltzTraP2 26.3.1", "known_error": "In our tests on 28 metals, its plasma frequencies missed the measured ones by 13% in the median and were mostly too high, most of all in the magnets Fe and FeSn, at 1.7 and 2.6 times the measured."}, "notes": ["BoltzTraP2 interpolated the bands from 1909 irreducible k-points. The sums over the Fermi surface are at 300 K, without spin–orbit coupling. The plasma frequency is Drude's, unscreened. All electrons are taken to have one mean free path λ, which isn't calculated. Correlations that make electrons heavier are left out."], "caution": "The crystal's structure or ground state is in some doubt; see the notes after the results.", "values": {"plasma_frequency_eV": 1.61, "rms_fermi_velocity_1e5_m_per_s": 4.85, "resistivity_times_mean_free_path_1e-16_ohm_m2": 97.5, "lowest_plasma_frequency_eV": 0.88, "highest_plasma_frequency_eV": 1.87, "resistivity_times_mean_free_path_along_best_axis_1e-16_ohm_m2": 72.7, "resistivity_times_mean_free_path_along_worst_axis_1e-16_ohm_m2": 306}, "structure": {"cell": {"a": 4.163, "c": 39.859}, "sites": [["Bi", "6c", 0, 0, 0.1442], ["Bi", "6c", 0, 0, 0.2892], ["S", "3a", 0, 0, 0], ["S", "6c", 0, 0, 0.412]], "relaxed_in": "r²SCAN+rVV10", "starting_structure": "a calculated one from the Open Quantum Materials Database"}, "ground_state": {"method": "r²SCAN+rVV10", "program": "dft", "energy_above_hull_meV_per_atom": 42, "magnetic_order": "none"}, "notes_on_the_results": {"notes": ["The plasma frequency is 1.87 eV in the ab plane and 0.88 along c, with a root mean square of 1.61.", "The resistivity times λ is 72.7 × 10⁻¹⁶ Ω m² in the ab plane and 306 along c, with a harmonic mean of 97.5.", "The remaining notes are on the crystal's structure and ground state.", "Learned potentials relaxed some other structures of this formula and put them higher, and DFT didn't calculate them, so one may still be lower.", "Spin–orbit coupling takes the ground state's density of states at the Fermi level from 0.12 to 0.09 per eV per atom."]}, "run_times": {"this_property": ["r²SCAN+rVV10 single point with band energies (7 atoms, 256 k-points, bands at 49 k-points): 9 s on 4 vCPUs (AMD EPYC).", "r²SCAN+rVV10 single point with band energies, 8 runs (7 atoms, 256 k-points): from 7 s (bands at 111 k-points) to 36 s (bands at 1,909 k-points) on 16 vCPUs (AMD EPYC), summing to 2.0 min.", "BoltzTraP2, band interpolation and Boltzmann transport, 5 runs (7 atoms): from 3 s (5 bands, 49 irreducible k-points) to 25 s (4 bands, 1,909 irreducible k-points) on 4 vCPUs (AMD EPYC), summing to 38 s.", "Together these used 35 vCPU-minutes."]}}